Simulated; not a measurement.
{"formula": "MgHgSn2As4", "space_group": "I-4", "property": "point defect", "of": {"defect": "Hg vacancy"}, "method": {"name": "HSE06 supercell at one k-point, with the atoms held where r²SCAN+rVV10 left them after a search in PBEsol, and corrected for its size", "program": "VASP 6.6.1, with our DFT code for the band gap and the permittivities, our DFT code for the step to the valence-band top, and pydefect 0.10.1 for the correction", "known_error": "This sort of defect wasn't checked systematically, but donors' levels deeper than 0.1 eV were 0.3 eV from measured ones on average, and anion vacancies' 0.5 eV. Any check of this hybrid's levels against measurement, here or in the notes, used r²SCAN's step from the supercell's highest filled level to the valence-band top. None was repeated with the hybrid's own step, which is used here. That step is calculated in our DFT code, and is taken to be the same in VASP."}, "notes": ["The remaining notes are on the crystal's structure and ground state.", "The ground state's two gaps alone don't show whether spin–orbit coupling has inverted the bands."], "caution": "Some of these results are doubtful; see the notes after them.", "structure": {"cell": {"a": 6.095, "c": 11.921}, "sites": [["Mg", "2a", 0, 0, 0], ["Hg", "2c", 0, 0.5, 0.25], ["Sn", "2b", 0, 0, 0.5], ["Sn", "2d", 0, 0.5, 0.75], ["As", "8g", 0.2467, 0.2518, 0.8766]], "relaxed_in": "r²SCAN+rVV10", "starting_structure": "a calculated one from the Open Quantum Materials Database"}, "values": {"host_band_gap_eV": 0.46, "stable_charges": [0, -2], "further_charges_may_be_stable": true, "transition_levels": [{"charges": "0/-2", "above_valence_band_eV": 0.22, "below_conduction_band_eV": 0.24}]}, "ground_state": {"method": "r²SCAN+rVV10", "program": "our DFT code", "energy_above_hull_meV_per_atom": 13, "magnetic_order": "none"}, "notes_on_the_results": {"notes": ["Charges from +2 to −2 were calculated, in a supercell of 48 atoms whose images lie 11.3 Å apart. There, at one mean-value k-point, away from Γ, VASP relaxed 17 defect structures with PBEsol, and then, with r²SCAN+rVV10, the best at each charge that the defect held. A relaxation stops, often at its first step in the second functional, once it is predicted to gain under 4 meV more in the first or 8 meV in the second, and that gain is counted. One that runs out of steps may have up to 50 meV left. The size correction (after Kumagai and Oba) uses a static permittivity of 15.8 to 17.1 by axis, from our DFT code's perturbation theory with r²SCAN. That functional gives this crystal a direct gap of only 0.19 eV, so the permittivity is a rough one, from a coarse k-mesh that avoids the points of high symmetry.", "VASP then ran HSE06 on two of the defect's structures and on the perfect cell, with the atoms held. Those are the states that were stable in r²SCAN or might become so, and the hybrid hasn't tested any other charge. The valence-band top is the perfect cell's highest level, moved by HSE06's own step from its k-point to the true top, and the gap of 0.5 eV is HSE06's by our DFT code. These values leave out spin–orbit coupling, which narrows the ground state's gap by 0.09 eV. The step from the perfect cell's highest filled level to the valence-band top is 0.23 eV, by two HSE06 runs in our DFT code on r²SCAN+rVV10's structures: the perfect supercell at its one k-point, and the crystal's own cell on a k-mesh. Having only one k-point shifts that level, usually downwards through the exact exchange, and counting the step from it cancels that error.", "A hybrid can put a charge's structures and spins in another order than r²SCAN+rVV10 does, and tends to favour bonds between anions. So any other one that r²SCAN+rVV10 had relaxed was to be repeated too, if by r²SCAN+rVV10's differences of energy it would come within 0.2 eV of being stable in HSE06, within 0.5 eV at a charge that HSE06 hadn't yet run, or within 0.8 eV where it has more such bonds than r²SCAN+rVV10's choice. Two such states at a charge of +2 and +1 were left out, since r²SCAN+rVV10 holds their carriers only loosely. One of them may be stable all the same. No other came so near.", "As the Fermi level rises through the gap, the defect's charge goes from 0 to −2. (0/−2) lies 0.22 eV above the valence-band top and 0.24 eV below the conduction-band bottom. It takes more than one electron at once (negative U), and there the charge −1 lies 0.16 eV higher by a hydrogen-like estimate. No positive state was found to be stable in the gap.", "Counting from the valence-band top, the study from r²SCAN+rVV10's energies, in the same gap, has (0/−2) at 0.16 eV.", "At a charge of −2, its 4 nearest As (at first 2.65 Å away) move about 0.4 Å inwards. At a charge of 0, one As atom nearby moves 2.6 Å, into the empty site, and then has 3 As at 2.51 to 2.56 Å.", "At a charge of 0 or above, the vacancy's holes can bond the anions around it in many ways. So further starting structures brought those anions together, or moved one towards the empty site. The most promising new structures, if any, were also relaxed in r²SCAN+rVV10, and count where it finds them clearly lower. A still lower one isn't ruled out. That near the conduction-band bottom, and at so high a charge, (0/−2) may not lie in the gap at all, given the error of the correction for the cell's size.", "At a charge of 0 it has in effect become As on Hg's site beside a vacancy of As. No barrier to that change was calculated, so a plain vacancy may persist, with other levels. Only the nearest neighbours are listed, so longer bonds may be left out.", "The study in r²SCAN has these doubts, which the hybrid hasn't tested. With the Fermi level at the valence-band top, Mg on Hg's site and a distant vacancy of Mg together cost 0.6 eV less, so there this vacancy may turn into such a pair.", "The remaining notes are on the crystal's structure and ground state.", "In r²SCAN+rVV10, a gap as narrow as this crystal's is often half the real one, or less."]}, "run_times": {"this_property": ["Our DFT code, r²SCAN single point, 2 runs (8 atoms): 10 s (4×4×4 k-mesh) and 21 s (200 k-points) on 4 vCPUs (Intel Xeon Platinum 8259CL).", "Our DFT code, r²SCAN single point with band energies, 3 runs (8 atoms, 5×5×5 k-mesh): from 15 s (bands at 3 k-points) to 30 s (bands at 97 k-points) on 4 vCPUs (Intel Xeon), summing to 62 s.", "Our DFT code, HSE06 single point (8 atoms, 75 k-points): 71 s on 16 vCPUs (AMD EPYC).", "Our DFT code, HSE06 single point with band energies (8 atoms, 75 k-points, bands at 3 k-points): 2.0 min on 16 vCPUs (AMD EPYC).", "Our DFT code, r²SCAN single point with band energies (8 atoms, 75 k-points, bands at 4 k-points): 12 s on 4 vCPUs (AMD EPYC).", "Our DFT code, r²SCAN DFPT permittivity and Born charges with their ground state (8 atoms, 4×4×4 k-mesh): 3.4 min on 16 vCPUs (AMD EPYC).", "Our DFT code, r²SCAN DFPT Γ-point phonons with their ground state (8 atoms, 4×4×4 k-mesh): 11 min on 16 vCPUs (AMD EPYC).", "pydefect, finite-size charge corrections, 14 runs: 2 to 3 s each on 4 vCPUs, summing to 32 s.", "Our DFT code, HSE06 single point of the perfect supercell for the step to the valence-band top (48 atoms, 1 k-point): 13 s on 16 vCPUs (Intel Xeon).", "Our DFT code, HSE06 single point with band edges for the step to the valence-band top (8 atoms, 125 k-points): 16 s on 16 vCPUs (Intel Xeon).", "Its runs, timed or not, include those on the perfect crystal, and the semilocal search for the defect's structures."]}}